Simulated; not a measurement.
{"material": "amorphous Ti₀.₈Ho₀.₂O₁.₁₆N₀.₅ on 4H-SiC", "family": "amorphous insulators on GaN and silicon carbide", "design": {"channel": "4H-SiC", "host": "Ti", "guest": "Ho", "share": 0.2, "nitrogen": 0.3}, "what": "one cell of amorphous Ti₀.₈Ho₀.₂O₁.₁₆N₀.₅", "formula": "Ho8Ti32N20O46", "method": "Quenched from the melt with the learned potential PET-MAD, which also gave the vibrations, and relaxed with its cell in r²SCAN (our DFT code). The gap with vibrations is from one snapshot, so its difference from the gap at rest is noisy. A gap is at Γ. It passes over one filled level for every 20 anions, and up to as many empty ones that are spread over fewer than ten atoms. The optical permittivity is from r²SCAN in VASP.", "check_against_measurements": {"summary": "Barriers for holes were compared with 18 photoemission values from three groups, mostly of simple oxides on GaN. A change of insulator within one group's values was 0.63 eV off, against 1.03 eV for predicting no change, but among the metal oxides alone it was hardly better than predicting no change. Barriers for electrons failed the same check (1.6 eV off, no better than no change), and oxynitrides, the interface's own dipole and the other properties are unchecked.", "properties": {"barrier for holes": {"bar": "missed, with an error in a change of 0.63 eV, where 0.5 was allowed and predicting no change gives 1.03", "least_change_taken_as_resolved": "0.65 eV"}}, "failed": {"barrier for electrons": "an error in a change of 1.63 eV, against a bar of 0.50 and 1.60 for predicting no change"}}, "known_limit": "Against 12 measured cases on GaN and SiC, ten of this method's conduction edges were within about 0.8 eV, as often high as low. MgO's was about 3 eV too low, and that of an oxide of Al and Ti 1.5 eV too high. So a change in the barrier for electrons between insulators was no better than predicting none. Where our DFT code holds a lanthanide's 4f shell in the core, it uses pslibrary's PAW files with an added f projector. That projector was set by agreement with VASP, so a repeat in VASP isn't wholly independent.", "caveats": ["The learned potential treated Ho as Y. DFT has Ho with its 4f shell in the core, so the edges leave out any 4f levels.", "By our own rule, a cell is partly crystallised if its cations' strongest Bragg peak is over half a perfect crystal's. Glassy ones have 0.15 to 0.4 of it, and some lie between.", "The hybrid's gaps of these glasses can miss those of real films by about 2 eV either way. Silica's is 9.9 eV against a measured 8.9 (Afanas'ev and Stesmans, 2000), and MgO's barriers on GaN are 2.3 eV for holes and 0.1 for electrons, against a measured 1.2 and 2.8 (Supardan and colleagues, 2019)."], "quench_ps": 14.4, "partly_crystallised": false, "gap_ev": {"r2scan": 2.476, "hse06": 3.399, "dielectric_dependent_pbe0": 3.452, "dielectric_dependent_pbe0_with_vibrations": 3.321}, "cations": {"Ho": {"anions_around": 7.125, "median_bond_angstrom": 2.328}, "Ti": {"anions_around": 5.469, "median_bond_angstrom": 1.978}}, "largest_force_left_ev_angstrom": 0.046, "structure_from_learned_potential": {"lattice_angstrom": [[10.956, 0.0, 0.0], [0.0, 10.956, 0.0], [0.0, 0.0, 10.956]], "sites_fractional": [["O", 0.8942, 0.0444, 0.0976], ["Ti", 0.0286, 0.0791, 0.2049], ["O", 0.7387, 0.2953, 0.3748], ["O", 0.1082, 0.1274, 0.5121], ["Ho", 0.2361, 0.937, 0.8994], ["Ho", 0.2634, 0.2375, 0.4233], ["Ti", 0.1062, 0.4603, 0.9282], ["Ti", 0.8391, 0.4841, 0.0737], ["Ti", 0.3029, 0.6983, 0.5426], ["Ti", 0.5921, 0.6333, 0.9266], ["O", 0.8184, 0.8843, 0.4262], ["N", 0.7038, 0.2128, 0.8487], ["O", 0.5401, 0.1353, 0.6343], ["O", 0.7184, 0.6456, 0.4918], ["O", 0.8665, 0.7718, 0.195], ["O", 0.2262, 0.5026, 0.0774], ["O", 0.3343, 0.0332, 0.5783], ["Ti", 0.864, 0.2981, 0.8338], ["O", 0.2629, 0.4661, 0.8357], ["O", 0.5749, 0.5137, 0.3354], ["O", 0.2897, 0.3889, 0.2741], ["N", 0.8357, 0.9806, 0.764], ["O", 0.5825, 0.1612, 0.0824], ["Ti", 0.1536, 0.3476, 0.147], ["O", 0.8772, 0.3277, 0.6796], ["N", 0.4076, 0.6209, 0.1847], ["O", 0.7657, 0.145, 0.5772], ["O", 0.0374, 0.8758, 0.8832], ["N", 0.1845, 0.0927, 0.7583], ["N", 0.0346, 0.8897, 0.5625], ["N", 0.5552, 0.7802, 0.0039], ["O", 0.4355, 0.8421, 0.2955], ["Ti", 0.797, 0.743, 0.3595], ["Ti", 0.6339, 0.2176, 0.4972], ["Ti", 0.0431, 0.5128, 0.4481], ["Ti", 0.7103, 0.7944, 0.115], ["O", 0.102, 0.9507, 0.284], ["N", 0.1283, 0.6488, 0.5368], ["O", 0.9604, 0.6851, 0.3867], ["Ti", 0.0878, 0.811, 0.4039], ["O", 0.3809, 0.6023, 0.6648], ["Ti", 0.1217, 0.1892, 0.8934], ["Ti", 0.6185, 0.2869, 0.9877], ["O", 0.6162, 0.09, 0.3839], ["N", 0.4244, 0.5962, 0.9291], ["O", 0.4711, 0.2882, 0.3902], ["O", 0.7505, 0.3309, 0.0822], ["Ti", 0.2762, 0.6437, 0.81], ["Ho", 0.4872, 0.9626, 0.4598], ["O", 0.398, 0.068, 0.8647], ["Ti", 0.0608, 0.716, 0.9423], ["Ti", 0.4592, 0.4035, 0.2734], ["Ho", 0.5173, 0.99, 0.0137], ["N", 0.2291, 0.2972, 0.9939], ["O", 0.2493, 0.8493, 0.4428], ["Ti", 0.2898, 0.9175, 0.2603], ["Ti", 0.9949, 0.6444, 0.2072], ["O", 0.0078, 0.3687, 0.0664], ["Ti", 0.2481, 0.5821, 0.2552], ["N", 0.2346, 0.796, 0.7086], ["N", 0.9882, 0.5948, 0.0398], ["Ti", 0.7276, 0.8414, 0.8122], ["Ti", 0.163, 0.0067, 0.6047], ["O", 0.9496, 0.1524, 0.8846], ["N", 0.1517, 0.7264, 0.2406], ["N", 0.0872, 0.6137, 0.8104], ["Ti", 0.7186, 0.4581, 0.4334], ["Ti", 0.9227, 0.9901, 0.9334], ["O", 0.8473, 0.5287, 0.2296], ["O", 0.3373, 0.0554, 0.3259], ["Ho", 0.8195, 0.5357, 0.6861], ["O", 0.4841, 0.378, 0.1057], ["O", 0.6495, 0.7354, 0.2697], ["Ti", 0.4835, 0.6718, 0.3286], ["Ho", 0.4665, 0.424, 0.6855], ["Ti", 0.3632, 0.4203, 0.9789], ["Ho", 0.9341, 0.2521, 0.4949], ["Ti", 0.0703, 0.7414, 0.6697], ["Ti", 0.6164, 0.7303, 0.6032], ["N", 0.6495, 0.6673, 0.7657], ["N", 0.8789, 0.7458, 0.6878], ["N", 0.6399, 0.4018, 0.5705], ["O", 0.6693, 0.9468, 0.1489], ["Ti", 0.8569, 0.8912, 0.6063], ["O", 0.4782, 0.7611, 0.5072], ["N", 0.338, 0.5978, 0.4034], ["Ti", 0.3864, 0.7227, 0.0496], ["N", 0.8876, 0.4684, 0.491], ["N", 0.2316, 0.735, 0.96], ["O", 0.3393, 0.9114, 0.087], ["O", 0.4953, 0.359, 0.8748], ["Ho", 0.7383, 0.1321, 0.2219], ["O", 0.8097, 0.8458, 0.9632], ["O", 0.6149, 0.9658, 0.839], ["O", 0.0517, 0.3405, 0.8295], ["O", 0.921, 0.1378, 0.3137], ["Ti", 0.689, 0.0874, 0.7339], ["O", 0.1164, 0.0641, 0.0131], ["O", 0.3408, 0.281, 0.6377], ["Ti", 0.3686, 0.1338, 0.711], ["O", 0.712, 0.5991, 0.0411], ["O", 0.0833, 0.4997, 0.2742], ["O", 0.1411, 0.2048, 0.2376], ["O", 0.1111, 0.3649, 0.4768], ["O", 0.8269, 0.4562, 0.8779], ["N", 0.6665, 0.884, 0.6201]]}, "structure_after_r2scan": {"lattice_angstrom": [[10.985, 0.344, 0.247], [0.344, 11.213, -0.345], [0.247, -0.345, 10.585]], "sites_fractional": [["O", 0.8814, 0.0575, 0.0771], ["Ti", 0.0267, 0.088, 0.1826], ["O", 0.738, 0.2898, 0.3697], ["O", 0.1186, 0.1192, 0.496], ["Ho", 0.238, 0.9324, 0.8927], ["Ho", 0.2677, 0.2395, 0.4252], ["Ti", 0.1024, 0.4725, 0.9274], ["Ti", 0.823, 0.4914, 0.0706], ["Ti", 0.3119, 0.6808, 0.5591], ["Ti", 0.5949, 0.6524, 0.9266], ["O", 0.9078, 0.8806, 0.4244], ["N", 0.7178, 0.2267, 0.8494], ["O", 0.5491, 0.1697, 0.6574], ["O", 0.7134, 0.6347, 0.5002], ["O", 0.8486, 0.7637, 0.218], ["O", 0.2141, 0.4919, 0.0787], ["O", 0.3714, 0.0051, 0.5665], ["Ti", 0.8701, 0.31, 0.8311], ["O", 0.2726, 0.4644, 0.8451], ["O", 0.5782, 0.5159, 0.3236], ["O", 0.2822, 0.3763, 0.27], ["N", 0.8402, 0.9861, 0.771], ["O", 0.592, 0.1609, 0.0758], ["Ti", 0.1441, 0.3432, 0.1486], ["O", 0.8797, 0.3308, 0.6725], ["N", 0.3943, 0.6148, 0.1742], ["O", 0.7763, 0.1418, 0.5787], ["O", 0.0402, 0.871, 0.8833], ["N", 0.1986, 0.0839, 0.7452], ["N", 0.0533, 0.8959, 0.606], ["N", 0.5553, 0.7942, 0.0217], ["O", 0.412, 0.8251, 0.2668], ["Ti", 0.7892, 0.7614, 0.3971], ["Ti", 0.6467, 0.2216, 0.5096], ["Ti", 0.0385, 0.5065, 0.4578], ["Ti", 0.699, 0.8002, 0.1331], ["O", 0.1093, 0.9571, 0.222], ["N", 0.1252, 0.6576, 0.5351], ["O", 0.9376, 0.6655, 0.4074], ["Ti", 0.0688, 0.7909, 0.4197], ["O", 0.3735, 0.57, 0.6576], ["Ti", 0.1326, 0.1965, 0.8726], ["Ti", 0.6124, 0.2947, 0.9981], ["O", 0.611, 0.104, 0.3902], ["N", 0.4334, 0.6214, 0.9211], ["O", 0.4593, 0.3174, 0.4225], ["O", 0.7451, 0.3447, 0.0794], ["Ti", 0.2842, 0.6386, 0.8264], ["Ho", 0.5184, 0.9408, 0.4018], ["O", 0.4001, 0.0426, 0.8553], ["Ti", 0.0571, 0.7258, 0.9687], ["Ti", 0.4429, 0.4172, 0.2978], ["Ho", 0.5126, 0.9964, 0.0125], ["N", 0.2439, 0.2767, 0.9938], ["O", 0.2195, 0.8748, 0.426], ["Ti", 0.2756, 0.9358, 0.2591], ["Ti", 0.9703, 0.6295, 0.2221], ["O", 0.0075, 0.3662, 0.0576], ["Ti", 0.2374, 0.5771, 0.2509], ["N", 0.2534, 0.7758, 0.7163], ["N", 0.9796, 0.5936, 0.0438], ["Ti", 0.7522, 0.8395, 0.8241], ["Ti", 0.1819, 0.9972, 0.5749], ["O", 0.9648, 0.1638, 0.8518], ["N", 0.1248, 0.7122, 0.2556], ["N", 0.094, 0.6212, 0.826], ["Ti", 0.7175, 0.4529, 0.4238], ["Ti", 0.9416, 0.0168, 0.917], ["O", 0.8375, 0.521, 0.2372], ["O", 0.3498, 0.0599, 0.32], ["Ho", 0.8001, 0.5316, 0.6782], ["O", 0.4782, 0.3772, 0.1144], ["O", 0.6346, 0.761, 0.3057], ["Ti", 0.4768, 0.6635, 0.3175], ["Ho", 0.4519, 0.3881, 0.6779], ["Ti", 0.3545, 0.3964, 0.9866], ["Ho", 0.9445, 0.2475, 0.483], ["Ti", 0.0723, 0.7448, 0.6908], ["Ti", 0.6098, 0.7411, 0.5966], ["N", 0.6565, 0.6969, 0.7644], ["N", 0.8865, 0.7554, 0.6894], ["N", 0.6444, 0.409, 0.5753], ["O", 0.6511, 0.9543, 0.1795], ["Ti", 0.8801, 0.9004, 0.6105], ["O", 0.463, 0.755, 0.5059], ["N", 0.3439, 0.5765, 0.3938], ["Ti", 0.3831, 0.7406, 0.064], ["N", 0.885, 0.4566, 0.4834], ["N", 0.2261, 0.7413, 0.9835], ["O", 0.3348, 0.9269, 0.0771], ["O", 0.4915, 0.3484, 0.8745], ["Ho", 0.7321, 0.1338, 0.2219], ["O", 0.8088, 0.8238, 0.9778], ["O", 0.6274, 0.9682, 0.8343], ["O", 0.0633, 0.3503, 0.8201], ["O", 0.913, 0.1264, 0.3094], ["Ti", 0.6949, 0.0994, 0.744], ["O", 0.1049, 0.0732, 0.9939], ["O", 0.3247, 0.2561, 0.6342], ["Ti", 0.3775, 0.1115, 0.7005], ["O", 0.6991, 0.6096, 0.0593], ["O", 0.0759, 0.4903, 0.28], ["O", 0.124, 0.2106, 0.2403], ["O", 0.1112, 0.3624, 0.4879], ["O", 0.8215, 0.4709, 0.8747], ["N", 0.6904, 0.867, 0.542]]}, "run_times": ["r²SCAN and HSE06 on the channel's crystal in our DFT code (8 atoms): 8 s on 16 vCPUs (Intel Xeon).", "melt, quench and vibrations of the glass with PET-MAD, 6 runs (106 atoms): 894 to 1,368 s each on 4 vCPUs (AMD EPYC, Intel Xeon).", "r²SCAN relaxation of the glass in our DFT code, 6 runs (106 atoms): 441 to 1,061 s each on 16 vCPUs (AMD EPYC, Intel Xeon).", "levels of the glass in our DFT code, once with HSE06 and twice with dielectric-dependent PBE0, 6 runs (106 atoms): 370 to 602 s each on 16 vCPUs (AMD EPYC, Intel Xeon).", "melt and quench of the insulator on the channel with PET-MAD, 10 runs (279 atoms): 581 to 1,340 s each on 16 vCPUs (AMD EPYC, Intel Xeon).", "r²SCAN relaxation of the stack in our DFT code, 10 runs (375 atoms): 239 to 517 s each on 16 vCPUs (AMD EPYC, Intel Xeon)."]}